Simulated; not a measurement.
{"formula": "C3H10CdNO7P", "space_group": "Cc", "property": "Bader charges", "method": {"name": "r²SCAN+rVV10, with Bader's analysis of the density", "program": "our DFT code", "known_error": "In our tests on over 100 crystals, our DFT code's and VASP's mean charges of an element differed by 0.01 e in the median, and by about 0.3 e at most, in perchlorates, where our DFT code's match a calculation with all the electrons."}, "notes": ["Sites are numbered by element in the order of the structure's list, and are given only where an element's atoms differ by 0.05 e or more.", "A Bader charge is not an oxidation state: in a salt it's usually smaller, and in an alloy it also counts how the atoms share the space.", "Our own script averages the atoms' charges, and gives any maximum of the density on a bond between two like atoms of a non-metal or metalloid to those atoms.", "The remaining notes are on the crystal's structure and ground state.", "The gap in r²SCAN+rVV10 is typically 20 to 30% too narrow, by our tests."], "structure": {"cell": {"a": 9.737, "b": 4.888, "c": 16.688, "beta": 93.57}, "sites": [["N", "4a", 0.0018, 0.2054, -0.0004], ["H", "4a", 0.021, 0.06, 0.0445], ["H", "4a", 0.0632, 0.0038, 0.896], ["H", "4a", 0.0663, 0.2878, 0.2208], ["H", "4a", 0.0991, 0.4736, 0.4414], ["H", "4a", 0.2108, 0.2722, 0.9862], ["H", "4a", 0.1966, 0.3401, 0.7551], ["H", "4a", 0.2354, 0.0965, 0.8135], ["H", "4a", 0.4131, 0.3706, 0.9355], ["H", "4a", 0.4136, 0.193, 0.515], ["H", "4a", 0.4518, 0.3655, 0.7679], ["Cd", "4a", 0.3397, 0.0799, 0.1785], ["C", "4a", 0.1198, 0.3973, 0.9942], ["C", "4a", 0.378, 0.265, 0.3656], ["C", "4a", 0.468, 0.4407, 0.423], ["P", "4a", 0.1415, 0.3989, 0.5859], ["O", "4a", 0.0008, 0.2671, 0.5964], ["O", "4a", 0.1793, 0.395, 0.1522], ["O", "4a", 0.1849, 0.1447, 0.7622], ["O", "4a", 0.2528, 0.1883, 0.5726], ["O", "4a", 0.3267, 0.052, 0.3922], ["O", "4a", 0.3599, 0.3579, 0.2951], ["O", "4a", 0.4883, 0.1843, 0.7542]], "relaxed_in": "r²SCAN+rVV10", "starting_structure": "a measured one from the Crystallography Open Database"}, "values": {"mean_charges_e": {"N": -1.12, "H": 0.39, "Cd": 1.43, "C": 0.56, "P": 3.69, "O": -1.37}, "charges_of_unlike_sites_e": {"H1": 0.51, "H2": 0.1, "H3": 0.64, "H4": 0.07, "H5": 0.1, "H6": 0.61, "H7": 0.63, "H8": 0.11, "H9": 0.51, "H10": 0.64, "C1": -0.33, "C2": 1.77, "C3": 0.24, "O1": -1.52, "O2": -1.52, "O3": -1.23, "O4": -1.53, "O5": -1.27, "O6": -1.28, "O7": -1.26}, "mean_basin_volumes_Å3": {"N": 10.1, "H": 3.4, "Cd": 14.9, "C": 7.6, "P": 3.3, "O": 16.2}}, "ground_state": {"method": "r²SCAN+rVV10", "program": "our DFT code", "energy_above_hull_meV_per_atom": 112, "magnetic_order": "none"}, "run_times": {"this_property": ["Our DFT code, r²SCAN+rVV10 single point with Bader charges (46 atoms, 120 k-points): 34 s on 16 vCPUs (AMD EPYC)."]}}